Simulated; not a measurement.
{"series": "H replaced by Cl (3/2 for each (1×1) cell), on H-ended (110) faces of the class: group IV", "what_changes": "the material, and with it the slab's cell and thickness", "about": "These values are gathered from the members' own records, and the series may have further members that aren't given here. A pair of members is compared in the methods that have both. The methods disagree on it if two put it in opposite orders, each by more than any stated margin, and it's otherwise too close to tell if one is within that margin. Signs are counted likewise. A percentage is null where the mean size is within the margin. Agreement between methods doesn't show that they're right.", "quantities": [{"quantity": "the mean energy of H(surface) + HCl(g) → Cl(surface) + H₂(g), in eV", "methods_and_checks": ["r²SCAN+rVV10, on the lowest structures that a search on learned potentials and DFT's relaxations found. A mean or a change counts from the starting surface. RPBE, rev-vdW-DF2 and HSE06 are single points on the r²SCAN+rVV10 structures and lattice, and of those only rev-vdW-DF2 has dispersion. The cell keeps the untreated lattice, so a modified layer can be strained. Energies have no zero-point, thermal or spin–orbit terms, and none is a barrier. Against measurements, r²SCAN+rVV10 overbound atoms on metals by a mean 12% of their bonds (28% for halogens), where RPBE erred by 5%, and its shifts of levels were off by 38%. Both missed our marks. No binding energy was checked on a semiconductor."], "members": [{"member": "Ge(110), with one H on each top Ge atom, at 6.6 per nm²", "note": "The added atoms lie on the surface, and break none of its back bonds.", "r²SCAN+rVV10": -0.58, "RPBE": -0.29, "rev-vdW-DF2": -0.59, "HSE06": -0.34}, {"member": "Si(110), with one H on each top Si atom, at 7.2 per nm²", "note": "The added atoms lie on the surface, and break none of its back bonds.", "r²SCAN+rVV10": -0.72, "RPBE": -0.39, "rev-vdW-DF2": -0.71, "HSE06": -0.47}], "agreement": {"margin": 0.03, "all methods": {"on_each_member's_sign": {"agree": 2, "disagree": 0}, "on_each_pair's_order": {"agree": 1, "disagree": 0}}, "RPBE against r²SCAN+rVV10": {"on_each_member's_sign": {"agree": 2, "disagree": 0}, "on_each_pair's_order": {"agree": 1, "disagree": 0}, "mean_difference": 0.31, "mean_absolute_difference_as_percent_of_the_mean_size": 47.7, "mean_absolute_difference_in_changes_between_members_as_percent_of_their_mean_size": 28.6}, "rev-vdW-DF2 against r²SCAN+rVV10": {"on_each_member's_sign": {"agree": 2, "disagree": 0}, "on_each_pair's_order": {"agree": 1, "disagree": 0}, "mean_difference": 0.0, "mean_absolute_difference_as_percent_of_the_mean_size": 1.5, "mean_absolute_difference_in_changes_between_members_as_percent_of_their_mean_size": 14.3}, "HSE06 against r²SCAN+rVV10": {"on_each_member's_sign": {"agree": 2, "disagree": 0}, "on_each_pair's_order": {"agree": 1, "disagree": 0}, "mean_difference": 0.245, "mean_absolute_difference_as_percent_of_the_mean_size": 37.7, "mean_absolute_difference_in_changes_between_members_as_percent_of_their_mean_size": 7.1}}}, {"quantity": "the rise of the vacuum level over the slab's inside, in eV", "methods_and_checks": ["r²SCAN+rVV10, on the lowest structures that a search on learned potentials and DFT's relaxations found. A mean or a change counts from the starting surface. RPBE, rev-vdW-DF2 and HSE06 are single points on the r²SCAN+rVV10 structures and lattice, and of those only rev-vdW-DF2 has dispersion. The cell keeps the untreated lattice, so a modified layer can be strained. Energies have no zero-point, thermal or spin–orbit terms, and none is a barrier. Against measurements, r²SCAN+rVV10 overbound atoms on metals by a mean 12% of their bonds (28% for halogens), where RPBE erred by 5%, and its shifts of levels were off by 38%. Both missed our marks. No binding energy was checked on a semiconductor."], "members": [{"member": "Ge(110), with one H on each top Ge atom, at 6.6 per nm²", "r²SCAN+rVV10": 1.57, "RPBE": 1.48, "rev-vdW-DF2": 1.49, "HSE06": 1.64}, {"member": "Si(110), with one H on each top Si atom, at 7.2 per nm²", "r²SCAN+rVV10": 1.07, "RPBE": 1.0, "rev-vdW-DF2": 1.03, "HSE06": 1.15}], "agreement": {"margin": 0.03, "all methods": {"on_each_member's_sign": {"agree": 2, "disagree": 0}, "on_each_pair's_order": {"agree": 1, "disagree": 0}}, "RPBE against r²SCAN+rVV10": {"on_each_member's_sign": {"agree": 2, "disagree": 0}, "on_each_pair's_order": {"agree": 1, "disagree": 0}, "mean_difference": -0.08, "mean_absolute_difference_as_percent_of_the_mean_size": 6.1, "mean_absolute_difference_in_changes_between_members_as_percent_of_their_mean_size": 4.0}, "rev-vdW-DF2 against r²SCAN+rVV10": {"on_each_member's_sign": {"agree": 2, "disagree": 0}, "on_each_pair's_order": {"agree": 1, "disagree": 0}, "mean_difference": -0.06, "mean_absolute_difference_as_percent_of_the_mean_size": 4.5, "mean_absolute_difference_in_changes_between_members_as_percent_of_their_mean_size": 8.0}, "HSE06 against r²SCAN+rVV10": {"on_each_member's_sign": {"agree": 2, "disagree": 0}, "on_each_pair's_order": {"agree": 1, "disagree": 0}, "mean_difference": 0.075, "mean_absolute_difference_as_percent_of_the_mean_size": 5.7, "mean_absolute_difference_in_changes_between_members_as_percent_of_their_mean_size": 2.0}}}]}